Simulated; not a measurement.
{"material": "amorphous B₇₅Si₂₅ at 2.494 g/cm³", "family": "covalent amorphous films", "design": {"base": "B", "second": "Si", "second_percent": 25, "third": null, "third_percent": 0, "fourth": null, "fourth_percent": 0, "packing": 104}, "nominal_atomic_percent": {"B": 75.0, "Si": 25.0}, "method": "Learned potentials (NEPs) cooled 6 melts of about 100 atoms (starting temperature 2200 to 2600 K) at 4.8 to 21 K/ps, at the design's density. Of several coolings of each, the amorphous one of lowest energy was annealed by the learned potential PET-MAD. The amorphous ones were 6 from NEP89. r²SCAN+rVV10 then relaxed each glass's atoms at 0 K. Springs hindered gas molecules from forming while it was hot, and where there is Si they also hinder any O from bonding to C or H. The density is an input. So fast a quench leaves far more dangling bonds than a real film has, and the composition may really crystallise or unmix. VASP then calculated the cells in r²SCAN+rVV10 at one k-point, without spin. A cell counts as relaxed if no force is over 0.15 eV/Å. A learned potential proposes how the ions follow a strain or a field, and directions in which it slides are pinned. That can leave one cell's modulus a fifth too high. The moduli are Voigt's averages, an upper bound. Neighbours are counted within 0.4 Å of the sum of their covalent radii but not across four-membered rings, and their means are over the atoms other than hydrogen. The mean bond length averages each kind of bond's median, and leaves out bonds to hydrogen. The formation energy is from the elements' crystals and molecules, whose runs had their own cutoff and k-meshes, with no correction. The electrons' responses are plain r²SCAN's. The spectrum is of independent electrons on a finer mesh, with the empty bands raised by HSE06's shift. The index is at 633 nm, from ε∞ in a finite field, with that spectrum's dispersion. A defect's absorption can pull a cell's index below √ε∞.", "check_against_measurements": {"summary": "Against measurements on deposited films, at their measured densities, this method's mean error, and its root-mean-square error in a change, were: Young's modulus 15% high and 31% (9 cases, and 4 with no value); index 31% high and 76% (10 cases, and 7 with no value); dielectric constant κ 4% low and 23% (13 cases, and 1 with no value). Over amorphous materials of all sorts, they were 1% high and 2% for 50 bond lengths, and 1% high and 13% for 53 coordination numbers. The index did no better than predicting no change. No formation energy or thermal conductivity was compared.", "properties": {"Young's modulus": {"bar": "missed, with an error in a change of 31%, against a bar of 22% and 143% for predicting no change", "least_change_taken_as_resolved": "37%"}, "dielectric constant κ": {"bar": "missed, with an error in a change of 23%, against a bar of 15% and 40% for predicting no change", "least_change_taken_as_resolved": "27%"}, "mean bond length": {"bar": "missed, with an error in a change of 2.7% among films, against a bar of 2% and 22% for predicting no change", "least_change_taken_as_resolved": "4%"}, "mean coordination number": {"bar": "missed, with an error in a change of 13% (15% among films), against a bar of 10% and 69% for predicting no change", "least_change_taken_as_resolved": "17%"}}, "failed": {"refractive index": "an error in a change of 76%, against a bar of 3.5% and 18% for predicting no change"}}, "density_g_per_cm3": {"mean": 2.494, "standard_error": 0.0, "cells": 6}, "youngs_modulus_gpa": {"mean": 258.118, "standard_error": 4.579, "cells": 6}, "mean_coordination": {"mean": 5.493, "standard_error": 0.044, "cells": 6}, "mean_bond_length_angstrom": {"mean": 1.906, "standard_error": 0.001, "cells": 6}, "formation_energy_ev_per_atom": {"mean": 0.254, "standard_error": 0.005, "cells": 6}, "pressure_gpa": {"mean": -0.774, "standard_error": 0.345, "cells": 6}, "reuss_lower_bound_on_youngs_modulus_gpa": 249.969, "neighbours": {"B": {"B": {"number": 4.644, "median_distance_angstrom": 1.792}, "Si": {"number": 1.171, "median_distance_angstrom": 2.062}}, "Si": {"B": {"number": 3.513, "median_distance_angstrom": 2.062}, "Si": {"number": 1.013, "median_distance_angstrom": 2.402}}}, "notes_on_the_results": {"remarks": ["Cell 1 gave no response to a field. Its gap in r²SCAN is under 0.25 eV, which is too narrow for a finite field.", "Cell 2 gave no response to a field. Its gap in r²SCAN is under 0.25 eV, which is too narrow for a finite field.", "Cell 3 gave no response to a field. Its gap in r²SCAN is under 0.25 eV, which is too narrow for a finite field.", "Cell 4 gave no response to a field. Its ε∞ was very uneven or far too large, as a level in the gap can make it, and is left out.", "HSE06's highest filled and lowest empty levels at Γ, which may be a defect's, lie 0.46, 0.25, 0.40, 0.54 eV apart in the cells. It puts the six levels on each side of the gap 0.42 eV further apart, on average, than r²SCAN does."]}, "run_times": ["melt and quenches on learned NEPs in LAMMPS, and an anneal on PET-MAD-S 1.6, 6 runs (99 to 101 atoms): 3,809 to 3,945 s each on 4 vCPUs (AMD EPYC).", "r²SCAN+rVV10 relaxation in VASP, 6 runs (99 to 101 atoms): 319 to 648 s each on 16 vCPUs (AMD EPYC, Intel Xeon).", "r²SCAN response to a field in VASP, with no result, 3 runs: 23 to 42 s each on 16 vCPUs (AMD EPYC, Intel Xeon).", "r²SCAN+rVV10 elastic constants in VASP, 6 runs (99 to 101 atoms): 458 to 704 s each on 16 vCPUs (AMD EPYC, Intel Xeon).", "HSE06 levels in VASP, 4 runs (99 to 101 atoms): 33 to 59 s each on 16 vCPUs (AMD EPYC, Intel Xeon).", "r²SCAN optical spectrum in VASP, 4 runs (99 to 101 atoms): 170 to 218 s each on 16 vCPUs (AMD EPYC, Intel Xeon).", "r²SCAN response to a field in VASP (101 atoms): 528 s on 16 vCPUs (Intel Xeon).", "r²SCAN+rVV10 force constants in VASP (101 atoms): 276 s on 16 vCPUs (Intel Xeon)."]}